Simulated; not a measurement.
{"material": "amorphous SiO₂/largely crystalline HfO₂ with an oxide layer of 50% Nb and 50% Ta", "family": "dipole layers between amorphous silica and largely crystalline hafnia", "design": {"dopant": "Nb", "codopant": "Ta", "share": 50}, "added_cations_1e14_per_cm2": {"Nb": 3.63, "Ta": 3.63}, "method": "Learned potentials made this structure. NEP89 quenched the two films, and PET-MAD relaxed them, and then, with every mass set to 25 u, melted the middle of the stack at 5000 K, held it at 3200 K for 4.5 ps, cooled it to 1400 K in 9 ps and then to 100 K, and relaxed it. r²SCAN at 500 eV (PAW, Γ point, dipole correction) then relaxed it for up to 12 steps, towards 0.12 eV/Å. Atoms tagged 0 stayed where the potentials put them, and those tagged 2 moved as one body. The undoped stacks' and crystalline oxides' values were calculated beforehand in the DFT code, with the same PAW files. A threshold shift is the vacuum step of a blank, which is the same stack with a layer of HfO₂, less this stack's.", "check_against_measurements": "This method missed its check: for six elements, differences between mean shifts were 0.32 V off, where 0.25 was allowed and predicting no change gives 0.44. That supports a large change's direction, and not its size. The other quantities are unchecked. No measured shift was compared for Nb.", "limits": "There is no silicon channel, gate metal or fixed charge, and the layer was put at the interface by hand. The potentials have no explicit long-range electrostatics. PET-MAD's energies favour large dipoles more than r²SCAN's do, so it probably exaggerates differences between layers. The slab's free faces can set its gap. The melt's height is fixed by an assumed volume for each oxide, which the added thickness mostly repeats.", "note": "This is one small glass. Its step scatters from glass to glass by 0.6 to 1.2 V, depending on the layer, so only the mean of many is a prediction. A state's shares are as the DFT code divides it among the atoms, and another division would give other shares.", "zero_of_the_shifts": "The blank only adds HfO₂ to HfO₂, which should shift nothing, yet its vacuum step lies 0.26 ± 0.05 V from that of the stack with no layer, for an unknown cause. So the zero of these shifts is unsure by about that much, and those from the blank were mostly more negative than the measured ones. This layer's mean shift is negative from the blank and positive from the stack with no layer, so the calculation doesn't show which way it moves a threshold.", "threshold_shift_of_all_cells_V": {"mean": -0.201, "standard_error": 0.067, "cells": 128, "mean_from_the_stack_with_no_layer": 0.063}, "r2SCAN": {"vacuum_step_hafnia_less_silica_eV": -2.028, "slab_gap_eV": 3.601, "highest_filled_state_shares": {"O": 0.96, "Si": 0.02, "Hf": 0.01, "Ta": 0.01, "Nb": 0.0}, "lowest_empty_state_shares": {"O": 0.32, "Si": 0.01, "Hf": 0.02, "Ta": 0.05, "Nb": 0.6}, "threshold_shift_V": 0.326, "largest_force_left_eV_per_angstrom": 0.049, "dopants": {"Nb": {"effective_coordination_number": 4.38, "oxygen_bond_angstrom": 1.889, "share_of_its_oxygens_on_Si": 0.17, "share_of_its_oxygens_on_Hf": 0.39}, "Ta": {"effective_coordination_number": 5.44, "oxygen_bond_angstrom": 1.959, "share_of_its_oxygens_on_Si": 0.33, "share_of_its_oxygens_on_Hf": 0.29}}, "Si_O_Si_bridges": 43, "oxygens_on_one_Si": 10, "O_O_bonds": 0}, "structure_from_the_learned_potentials": {"cell_angstrom": [10.5, 10.5, 30.0], "elements": "O O O O O Si Si Si Si O Si Si O O O O O O O O Si Si O O Si Si O O O O Si O O Si Si O O Si O O Si Si Si Si O Si O O O O O O Si Si O O O Si O O O O O Si O O O O O Si O O Hf O Hf Hf Hf Hf O O O O O O O O O O O Hf O O O O O O O O O O O O O O Hf Hf Hf O O O O O Hf Hf Hf O O O O O Hf Hf Hf Hf Hf Hf O Hf O Hf Hf O O O O O Hf Hf O O Hf O O O O Ta Nb O O O Ta Ta O O O O Nb Ta O O O Nb O O O O O O O O Nb O", "tags": "0110100111100100111001010110001111000011111110111000011100000000001110012211112111212112212221211212122112122121212112121221222211221111212221121111111111111111111111111111", "positions_angstrom": [[1.5, 6.109, 8.771], [0.485, 0.449, 11.873], [0.035, 7.464, 13.139], [9.453, 1.032, 5.444], [1.027, 5.398, 12.007], [4.208, 8.184, 6.449], [9.647, 2.476, 6.239], [7.077, 5.055, 12.278], [0.815, 7.012, 11.826], [4.035, 9.603, 10.831], [8.104, 4.431, 9.619], [3.072, 6.487, 8.637], [7.533, 4.379, 8.14], [8.84, 9.184, 11.96], [8.498, 3.562, 5.825], [2.8, 2.696, 7.763], [2.241, 1.426, 10.097], [1.558, 2.898, 12.136], [4.662, 7.704, 12.36], [9.347, 2.106, 7.802], [7.524, 4.675, 6.554], [1.08, 4.138, 13.038], [7.769, 8.031, 7.882], [9.25, 9.422, 14.572], [6.704, 9.218, 7.912], [10.464, 6.463, 9.055], [5.806, 5.573, 13.153], [3.265, 4.152, 5.678], [8.193, 6.123, 6.169], [9.105, 8.671, 5.642], [1.819, 1.374, 11.674], [5.494, 1.203, 13.886], [9.259, 0.354, 9.911], [7.319, 2.141, 11.437], [9.963, 10.041, 5.955], [0.976, 9.902, 5.436], [5.645, 8.907, 6.727], [2.952, 1.328, 8.627], [6.107, 1.102, 10.926], [3.937, 10.186, 20.085], [5.439, 7.103, 13.602], [3.647, 8.053, 11.196], [9.418, 0.14, 11.508], [3.943, 0.66, 13.964], [9.559, 5.147, 9.39], [2.338, 2.895, 6.206], [8.438, 1.248, 12.191], [3.727, 6.879, 10.069], [7.136, 5.253, 10.643], [3.351, 7.867, 7.802], [0.69, 3.065, 6.074], [9.98, 10.101, 7.577], [4.397, 5.188, 6.317], [5.208, 10.475, 10.09], [6.052, 9.27, 9.401], [3.025, 0.854, 12.653], [5.934, 4.643, 6.114], [2.359, 10.478, 6.051], [3.961, 5.355, 7.885], [3.424, 9.337, 5.629], [2.252, 0.192, 7.683], [2.692, 1.472, 5.456], [4.458, 0.77, 8.891], [8.807, 7.499, 6.776], [10.143, 7.243, 7.639], [4.354, 6.725, 5.702], [10.478, 7.305, 10.443], [10.286, 3.638, 13.897], [8.05, 2.892, 10.171], [9.003, 0.622, 8.359], [7.481, 0.161, 7.929], [2.137, 7.944, 11.759], [3.889, 5.026, 24.135], [5.039, 3.275, 24.56], [7.764, 8.456, 20.469], [5.361, 3.268, 18.891], [0.099, 6.865, 19.361], [0.286, 10.25, 19.074], [10.289, 3.285, 24.564], [1.465, 10.359, 20.864], [3.968, 6.97, 20.241], [1.467, 3.157, 20.836], [2.597, 3.283, 24.511], [6.645, 4.875, 18.86], [5.36, 5.026, 22.746], [7.092, 10.296, 21.016], [9.13, 6.707, 20.719], [5.358, 8.528, 22.744], [10.286, 10.284, 24.559], [5.072, 10.256, 18.332], [7.844, 10.282, 24.51], [7.886, 8.532, 22.552], [5.36, 1.53, 22.741], [1.56, 8.618, 15.407], [2.594, 10.28, 24.507], [9.457, 8.843, 19.543], [9.641, 2.79, 17.53], [2.638, 1.535, 22.552], [10.09, 7.321, 17.396], [2.636, 8.534, 22.547], [10.33, 10.083, 17.121], [5.036, 10.278, 24.557], [5.034, 6.776, 24.559], [9.032, 7.09, 15.265], [5.522, 6.711, 18.787], [1.224, 10.285, 23.034], [2.82, 1.576, 20.315], [7.887, 5.031, 22.555], [10.285, 6.781, 24.56], [7.081, 6.787, 17.315], [7.842, 6.785, 24.51], [1.431, 1.578, 18.706], [6.478, 3.279, 23.034], [7.793, 1.618, 20.457], [1.228, 3.285, 23.036], [6.406, 1.405, 18.998], [6.591, 6.718, 20.747], [7.889, 1.534, 22.553], [8.219, 1.805, 15.272], [7.846, 3.282, 24.511], [2.883, 5.084, 20.301], [3.887, 8.528, 24.132], [9.137, 8.531, 24.138], [7.954, 5.044, 20.39], [6.474, 6.778, 23.035], [9.14, 5.031, 24.139], [2.593, 6.783, 24.503], [3.892, 1.528, 24.135], [1.497, 6.79, 20.938], [0.064, 3.293, 19.207], [6.475, 10.28, 23.034], [0.108, 8.534, 22.748], [6.617, 3.308, 20.857], [9.138, 3.422, 20.557], [0.867, 1.887, 15.884], [3.97, 3.267, 20.455], [9.141, 1.534, 24.139], [2.78, 8.547, 20.479], [0.11, 1.537, 22.748], [2.638, 5.028, 22.55], [1.223, 6.782, 23.031], [0.242, 4.835, 16.257], [9.261, 5.267, 18.635], [0.108, 5.032, 22.746], [4.192, 5.074, 18.691], [9.642, 3.018, 15.662], [2.046, 4.961, 16.04], [8.295, 6.035, 12.755], [4.469, 8.215, 17.58], [2.746, 3.522, 17.001], [8.638, 5.984, 16.819], [3.426, 8.397, 15.952], [5.766, 2.951, 16.719], [8.263, 4.416, 15.862], [1.489, 8.474, 18.969], [6.016, 0.162, 16.537], [10.283, 8.694, 15.918], [8.658, 7.886, 13.383], [6.307, 8.736, 19.1], [3.144, 10.23, 17.048], [4.508, 7.164, 14.93], [6.35, 1.665, 15.571], [9.537, 1.142, 19.686], [3.905, 9.652, 14.545], [6.982, 3.403, 12.448], [2.589, 6.622, 16.565], [2.191, 4.592, 14.198], [1.27, 5.056, 19.06], [3.453, 1.643, 15.182], [3.946, 1.681, 18.429], [2.47, 1.584, 16.787], [6.782, 7.987, 13.797]]}, "structure_after_r2SCAN": {"cell_angstrom": [10.5, 10.5, 30.0], "elements": "O O O O O Si Si Si Si O Si Si O O O O O O O O Si Si O O Si Si O O O O Si O O Si Si O O Si O O Si Si Si Si O Si O O O O O O Si Si O O O Si O O O O O Si O O O O O Si O O Hf O Hf Hf Hf Hf O O O O O O O O O O O Hf O O O O O O O O O O O O O O Hf Hf Hf O O O O O Hf Hf Hf O O O O O Hf Hf Hf Hf Hf Hf O Hf O Hf Hf O O O O O Hf Hf O O Hf O O O O Ta Nb O O O Ta Ta O O O O Nb Ta O O O Nb O O O O O O O O Nb O", "tags": "0110100111100100111001010110001111000011111110111000011100000000001110012211112111212112212221211212122112122121212112121221222211221111212221121111111111111111111111111111", "positions_angstrom": [[1.5, 6.109, 8.771], [0.466, 0.488, 11.882], [0.017, 7.496, 13.109], [9.453, 1.032, 5.444], [1.006, 5.447, 11.924], [4.208, 8.184, 6.449], [9.647, 2.476, 6.239], [7.054, 5.074, 12.253], [0.797, 7.063, 11.785], [4.037, 9.613, 10.818], [8.097, 4.453, 9.618], [3.072, 6.487, 8.637], [7.533, 4.379, 8.14], [8.827, 9.211, 11.886], [8.498, 3.562, 5.825], [2.8, 2.696, 7.763], [2.203, 1.438, 10.067], [1.538, 2.941, 12.087], [4.637, 7.704, 12.33], [9.347, 2.106, 7.802], [7.524, 4.675, 6.554], [1.056, 4.199, 12.958], [7.769, 8.031, 7.882], [9.208, 9.494, 14.463], [6.704, 9.218, 7.912], [10.465, 6.476, 9.05], [5.8, 5.597, 13.149], [3.265, 4.152, 5.678], [8.193, 6.123, 6.169], [9.105, 8.671, 5.642], [1.788, 1.414, 11.634], [5.458, 1.294, 13.811], [9.265, 0.399, 9.909], [7.308, 2.163, 11.428], [9.963, 10.041, 5.955], [0.976, 9.902, 5.436], [5.645, 8.907, 6.727], [2.952, 1.328, 8.627], [6.11, 1.114, 10.912], [3.817, 10.302, 19.981], [5.422, 7.13, 13.574], [3.63, 8.071, 11.172], [9.408, 0.181, 11.498], [3.921, 0.728, 13.882], [9.549, 5.173, 9.409], [2.338, 2.895, 6.206], [8.423, 1.273, 12.191], [3.718, 6.878, 10.07], [7.098, 5.268, 10.62], [3.351, 7.867, 7.802], [0.69, 3.065, 6.074], [9.98, 10.101, 7.577], [4.397, 5.188, 6.317], [5.216, 10.48, 10.082], [6.058, 9.268, 9.404], [3.02, 0.898, 12.569], [5.934, 4.643, 6.114], [2.359, 10.478, 6.051], [3.961, 5.355, 7.885], [3.424, 9.337, 5.629], [2.252, 0.192, 7.683], [2.692, 1.472, 5.456], [4.458, 0.77, 8.891], [8.807, 7.499, 6.776], [10.143, 7.243, 7.639], [4.354, 6.725, 5.702], [10.464, 7.364, 10.408], [10.236, 3.733, 13.797], [8.057, 2.921, 10.181], [9.003, 0.622, 8.359], [7.481, 0.161, 7.929], [2.12, 7.992, 11.733], [3.753, 5.139, 24.012], [4.903, 3.388, 24.437], [7.644, 8.572, 20.348], [5.239, 3.383, 18.762], [-0.018, 6.981, 19.251], [0.158, 10.363, 18.948], [10.153, 3.398, 24.441], [1.334, 10.468, 20.746], [3.845, 7.085, 20.133], [1.328, 3.258, 20.726], [2.461, 3.396, 24.387], [6.53, 4.973, 18.734], [5.224, 5.139, 22.623], [6.967, 10.407, 20.898], [9.001, 6.82, 20.598], [5.223, 8.641, 22.62], [10.15, 10.397, 24.436], [4.97, 10.364, 18.221], [7.708, 10.395, 24.386], [7.75, 8.645, 22.429], [5.224, 1.642, 22.618], [1.526, 8.771, 15.296], [2.459, 10.393, 24.383], [9.339, 8.957, 19.426], [9.525, 2.898, 17.42], [2.503, 1.648, 22.428], [10.021, 7.418, 17.29], [2.501, 8.646, 22.424], [10.235, 10.191, 16.997], [4.9, 10.392, 24.433], [4.898, 6.89, 24.435], [8.981, 7.192, 15.178], [5.415, 6.819, 18.671], [1.089, 10.398, 22.91], [2.694, 1.681, 20.202], [7.752, 5.144, 22.431], [10.149, 6.894, 24.437], [7.015, 6.899, 17.234], [7.707, 6.898, 24.386], [1.326, 1.683, 18.59], [6.342, 3.392, 22.911], [7.668, 1.728, 20.336], [1.092, 3.398, 22.912], [6.277, 1.514, 18.895], [6.466, 6.826, 20.625], [7.753, 1.647, 22.43], [8.166, 1.888, 15.177], [7.71, 3.395, 24.388], [2.766, 5.206, 20.177], [3.751, 8.641, 24.009], [9.002, 8.644, 24.014], [7.829, 5.152, 20.265], [6.338, 6.891, 22.912], [9.005, 5.144, 24.015], [2.457, 6.896, 24.379], [3.756, 1.641, 24.012], [1.37, 6.906, 20.818], [-0.065, 3.392, 19.101], [6.34, 10.393, 22.911], [-0.027, 8.646, 22.624], [6.485, 3.419, 20.734], [9.005, 3.531, 20.446], [0.808, 2.055, 15.8], [3.83, 3.379, 20.323], [9.005, 1.647, 24.015], [2.663, 8.666, 20.358], [-0.025, 1.65, 22.624], [2.502, 5.141, 22.426], [1.087, 6.895, 22.908], [0.164, 4.936, 16.174], [9.162, 5.364, 18.533], [-0.027, 5.146, 22.622], [4.078, 5.2, 18.581], [9.563, 3.126, 15.551], [1.969, 5.043, 15.955], [8.282, 6.055, 12.705], [4.362, 8.303, 17.501], [2.728, 3.617, 16.903], [8.568, 6.086, 16.718], [3.373, 8.485, 15.846], [5.689, 3.036, 16.624], [8.192, 4.533, 15.73], [1.376, 8.592, 18.854], [5.979, 0.248, 16.46], [10.241, 8.788, 15.806], [8.624, 7.914, 13.293], [6.19, 8.847, 18.994], [3.09, 10.326, 16.949], [4.494, 7.215, 14.901], [6.303, 1.749, 15.491], [9.418, 1.266, 19.566], [3.916, 9.718, 14.452], [6.963, 3.426, 12.438], [2.492, 6.724, 16.427], [2.152, 4.665, 14.123], [1.17, 5.159, 18.936], [3.376, 1.699, 15.079], [3.832, 1.775, 18.321], [2.409, 1.694, 16.691], [6.758, 8.03, 13.726]]}, "run_times": ["melt and quench of 2 cells with the learned potential PET-MAD, 64 runs (172 atoms): 2,566 to 5,999 s each on 4 vCPUs (AMD EPYC, Intel Xeon).", "r²SCAN relaxation, 128 runs (172 atoms): 135 to 1,030 s each on 16 vCPUs (AMD EPYC, Intel Xeon).", "HSE06 single point, 4 runs (172 atoms): 442 to 1,088 s each on 16 vCPUs (AMD EPYC, Intel Xeon)."]}